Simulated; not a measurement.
{"formula": "Ca6Au5Ge", "space_group": "Cmmm", "property": "vacancy", "of": {"defect": "Ge vacancy", "charge": 0}, "method": {"name": "r²SCAN supercell, relaxed in a fixed cell", "program": "dft", "known_error": "In 25 pure metals the vacancy's energy was 0.3 eV from the measured one on average and up to 1.1 eV off; no alloy or metallic compound was checked, and of magnetic compounds only two oxides, whose O vacancies were 0.3 and 0.9 eV too high."}, "notes": ["It is in a supercell of 48 atoms that repeats every 10.7 Å.", "Its cell was run without spin, so no moment was looked for.", "In the compound the chemical potential of Ge is at most its element's, and wherever it is lower, the vacancy costs less by as much.", "The values leave out spin–orbit coupling."], "values": {"formation_energy_with_its_atom_put_in_its_element_eV": 1.03, "the_same_with_no_atom_moved_eV": 1.11, "element_as": "Ge (space group Fd-3m)", "change_of_net_moment_muB": null}, "structure": {"cell": {"a": 5.063, "b": 15.185, "c": 7.349}, "sites": [["Ca", "4k", 0, 0, 0.2509], ["Ca", "8n", 0, 0.3348, 0.2522], ["Au", "2b", 0.5, 0, 0], ["Au", "4i", 0, 0.1676, 0], ["Au", "4j", 0, 0.1666, 0.5], ["Ge", "2c", 0.5, 0, 0.5]], "relaxed_in": "r²SCAN", "starting_structure": "a calculated one from the Alexandria database"}, "ground_state": {"method": "r²SCAN", "program": "dft", "energy_above_hull_meV_per_atom": 44, "magnetic_order": "none"}, "notes_on_the_results": {"notes": ["Relaxing moves the nearest atoms: 8 Ca by 0.04 Å outwards; 6 Au by 0.04 Å inwards on average.", "A learned potential (PET-OMat) gave DFT its first guess, and found no other low minimum by pushing the atoms around this vacancy.", "The remaining notes are on the crystal's structure and ground state.", "The crystal's relaxation began in space group P2/m with 12 atoms in the primitive cell, and ended within 0.03 Å of the higher symmetry of space group Cmmm."]}, "run_times": {"this_property": ["The learned potential PET-OMat, relaxations of a supercell with a vacancy (47 atoms, 1 defect position): 21 s on 16 vCPUs (AMD EPYC).", "r²SCAN relaxation in a fixed cell, 2 runs (18 k-points): 24 s (48 atoms, 3 steps) and 54 s (47 atoms, 4 steps) on 16 vCPUs.", "r²SCAN single point, 2 runs (12 atoms): 19 s (72 k-points) and 85 s (480 k-points) on 4 vCPUs (Intel Xeon 6975P-C).", "r²SCAN single point, 2 runs (47 atoms): 27 s (18 k-points) and 2.4 min (120 k-points) on 16 vCPUs (Intel Xeon).", "Together these used 79 vCPU-minutes.", "Its runs, timed or not, include those on the perfect crystal, but not any shared ones behind its element's energy."]}}